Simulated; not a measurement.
{"formula": "Mg8B5N10I", "space_group": "Imma", "property": "point defect", "of": {"defect": "N vacancy", "site": ["N", "16j", 0.1424, 0.0432, 0.65]}, "method": {"name": "DD-RSH-CAM supercell at one k-point, with the atoms held where r²SCAN left them after a search in PBEsol, and corrected for its size", "program": "VASP 6.6.1, with our DFT code for the band gap and the permittivities, and pydefect 0.10.1 for the correction", "known_error": "Seven anion vacancies' levels were 0.2 eV from measured ones on average."}, "notes": ["VASP then ran DD-RSH-CAM on four of the defect's structures and on the perfect cell, with the atoms held. Those are the states that were stable in r²SCAN or might become so, and the hybrid hasn't tested any other charge. The valence-band top is the perfect cell's highest level, moved by r²SCAN's step from its k-point to the true top, and the gap of 5.4 eV is DD-RSH-CAM's by our DFT code. These values leave out spin–orbit coupling, which hardly changes the ground state's gap. DD-RSH-CAM's share of exact exchange falls from 100% at short range to 31% at long range, which is the inverse of the crystal's electronic permittivity, and is half way between at 0.4 Å.", "The remaining notes are on the crystal's structure and ground state.", "The gap in r²SCAN is typically 20 to 30% too narrow, by our tests."], "caution": "Some of these results are doubtful; see the notes after them.", "values": {"host_band_gap_eV": 5.37, "stable_charges": [1, 0, -1], "further_charges_may_be_stable": true, "transition_levels": [{"charges": "+1/0", "above_valence_band_eV": 4.59, "below_conduction_band_eV": 0.77}, {"charges": "0/-1", "above_valence_band_eV": 5.25, "below_conduction_band_eV": 0.12}]}, "structure": {"cell": {"a": 9.347, "b": 13.526, "c": 11.18}, "sites": [["Mg", "8f", 0.2487, 0, 0], ["Mg", "8g", 0.25, 0.0657, 0.25], ["Mg", "8g", 0.25, 0.6452, 0.25], ["Mg", "8i", 0.2039, 0.25, 0.0252], ["B", "4e", 0, 0.25, 0.8463], ["B", "8h", 0, 0.0443, 0.6481], ["B", "8h", 0, 0.1138, 0.0994], ["N", "8i", 0.1425, 0.25, 0.8492], ["N", "16j", 0.1424, 0.0432, 0.65], ["N", "16j", 0.1431, 0.1152, 0.0972], ["I", "4e", 0, 0.25, 0.4031]], "relaxed_in": "r²SCAN", "starting_structure": "a measured one from the Crystallography Open Database"}, "ground_state": {"method": "r²SCAN", "program": "our DFT code", "energy_above_hull_meV_per_atom": 13, "magnetic_order": "none"}, "notes_on_the_results": {"notes": ["Charges from +3 to −1 were calculated, in a supercell of 96 atoms whose images lie 9.9 Å apart. There, at one mean-value k-point, away from Γ, VASP relaxed ten defect structures with PBEsol, and then, with r²SCAN, the best at each charge that the defect held. A relaxation stops, often at its first step in the second functional, once it is predicted to gain under 4 meV more in the first or 8 meV in the second, and that gain is counted. One that runs out of steps may have up to 50 meV left. The size correction (after Kumagai and Oba) uses a static permittivity of 5.2 to 7.2 by axis. Of three sites it is on the one that is lowest at a charge of +3, by 0.33 and 0.41 eV in PBEsol. Its other charges were started only there, and on another site its levels may differ.", "As the Fermi level rises through the gap, the defect's charge goes from +1 to 0, then −1. (+1/0) lies 4.59 eV above the valence-band top and 0.77 eV below the conduction-band bottom. (0/−1) lies 5.25 eV above the valence-band top and 0.12 eV below the conduction-band bottom.", "Counting from the valence-band top, the study from r²SCAN's energies, in HSE06's gap of 3.9 eV, has (+1/0) at 2.97 eV. That puts (+1/0) 0.96 eV below HSE06's conduction-band bottom. That study's energy at a charge of 0 isn't plain r²SCAN's, whose self-interaction tends to spread a carrier. The trapped electron's energy is taken from its orbital, as calculated in the same structure without that carrier.", "At a charge of +1, its nearest B (at first 1.33 Å away) moves about 0.25 Å inwards. At a charge of 0, with one unpaired electron and 62% of the atoms' spin on one B, one N and two Mg, its nearest B (at first 1.33 Å away) moves about 0.1 Å inwards. At a charge of −1, its nearest B (at first 1.33 Å away) moves about 0.05 Å outwards.", "At a charge of 0, DD-RSH-CAM leaves a force of 0.8 eV/Å, net of any in the perfect cell, on an atom, so that state might gain up to some tenths of an eV by relaxing. With self-interaction taken out, the study in r²SCAN traps an electron 0.96 eV from the conduction-band bottom, at a charge of 0. Methods can differ by half an eV or more on such a carrier, even on one structure.", "No starting structure put a second electron into the first one's distortion, so a state with two may lie lower than any here, which would deepen its level or add one."]}, "run_times": {"this_property": ["Our DFT code, r²SCAN DFPT permittivity and Born charges with their ground state (48 atoms, 16 k-points, further k-points of its own for the field's response): 1.8 min on 16 vCPUs (Intel Xeon).", "Our DFT code, RPA@r²SCAN dielectric matrix at one q-point with its ground state (48 atoms, 1 k-point, 2,948 empty bands, 100 eV screening cutoff): 2.1 min on 16 vCPUs (AMD EPYC).", "Our DFT code, DD-RSH-CAM single point (48 atoms, 2×2×2 k-mesh): 5.3 min on 16 vCPUs (Intel Xeon).", "Our DFT code, HSE06 single point (48 atoms, 2×2×2 k-mesh): 2.1 min on 16 vCPUs (Intel Xeon).", "Our DFT code, r²SCAN single point with band energies (48 atoms, 3×3×3 k-mesh, bands at 4 k-points): 8 s on 16 vCPUs (AMD EPYC).", "Our DFT code, r²SCAN DFPT Γ-point phonons, permittivity and Born charges with their ground state (48 atoms, 16 k-points, further k-points of its own for the field's response): 1.8 min on 16 vCPUs (AMD EPYC).", "pydefect, finite-size charge corrections, 15 runs: 2 to 7 s each on 4 vCPUs, summing to 54 s.", "Its runs, timed or not, include those on the perfect crystal, and the semilocal search for the defect's structures."]}}